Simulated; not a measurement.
{"formula": "Cu2CdSnTe3S", "space_group": "Cm", "property": "point defect", "of": {"defect": "Mg on Cu's site"}, "method": {"name": "HSE06 supercell at one k-point, with the atoms held where r²SCAN+rVV10 left them after a search in PBEsol, and corrected for its size", "program": "VASP 6.6.1, with our DFT code for the band gap and the permittivities, and pydefect 0.10.1 for the correction"}, "notes": ["Charges from +1 to −1 were calculated, in a supercell of 48 atoms whose images lie 11.3 Å apart. There, at one mean-value k-point, away from Γ, VASP relaxed eleven defect structures with PBEsol, and then, with r²SCAN+rVV10, the best at each charge that the defect held. A relaxation stops, often at its first step in the second functional, once it is predicted to gain under 4 meV more in the first or 8 meV in the second, and that gain is counted. One that runs out of steps may have up to 50 meV left. The size correction (after Kumagai and Oba) uses a static permittivity of 12.5 to 14.3 by axis, from our DFT code's perturbation theory with r²SCAN. That functional gives this crystal a direct gap of only 0.22 eV, so the permittivity is a rough one, from a coarse k-mesh that avoids the points of high symmetry.", "Only the nearest neighbours are listed, so longer bonds may be left out.", "A shallow level's depth isn't the hybrid's own, since the model takes its mass and permittivity from the study in r²SCAN.", "The remaining notes are on the crystal's structure and ground state.", "The ground state's two gaps alone don't show whether spin–orbit coupling has inverted the bands.", "r²SCAN+rVV10 puts Cu's and Ag's filled d levels too high, so such a compound's gap is typically 0.6 to 1.1 eV too narrow, and can close."], "caution": "Some of these results are doubtful; see the notes after them.", "values": {"host_band_gap_eV": 0.73, "stable_charges": [1, 0], "transition_levels": [{"charges": "+1/0", "above_valence_band_eV": 0.71, "below_conduction_band_eV": 0.02, "kind": "shallow donor"}]}, "structure": {"cell": {"a": 8.544, "b": 8.569, "c": 7.3, "beta": 125.2}, "sites": [["Cu", "4b", 0, 0.2241, 0], ["Cd", "2a", 0.4687, 0, 0.4588], ["Sn", "2a", 0.0053, 0, 0.4693], ["Te", "2a", 0.6062, 0, 0.1873], ["Te", "4b", 0.1336, 0.25, 0.763], ["S", "2a", 0.101, 0, 0.2046]], "relaxed_in": "r²SCAN+rVV10", "starting_structure": "a calculated one from the Open Quantum Materials Database"}, "ground_state": {"method": "r²SCAN+rVV10", "program": "our DFT code", "energy_above_hull_meV_per_atom": 32, "magnetic_order": "none"}, "notes_on_the_results": {"notes": ["VASP then ran HSE06 on two of the defect's structures and on the perfect cell, with the atoms held. Those are the states that were stable in r²SCAN or might become so, and the hybrid hasn't tested any other charge. The valence-band top is the perfect cell's highest level, moved by r²SCAN's step from its k-point to the true top, and the gap of 0.7 eV is HSE06's by our DFT code. These values leave out spin–orbit coupling, which narrows the ground state's gap by 0.08 eV.", "As the Fermi level rises through the gap, the defect's charge goes from +1 to 0. (+1/0) is shallow: no deeper state of its electron was found, and a hydrogen-like model with a calculated band mass of 0.23 free-electron masses binds it by roughly 0.017 eV. No negative state was found to be stable in the gap.", "Counting from the valence-band top, the study from r²SCAN+rVV10's energies, in the same gap, has (+1/0) shallow, about 0.017 eV from the conduction-band bottom by a hydrogen-like model.", "At a charge of +1, it has 1 S at 2.44 Å and 3 Te at 2.74 to 2.79 Å, where Cu had 1 S at 2.28 Å and 3 Te at 2.57 to 2.62 Å.", "In HSE06 some of the charge is in a band at a charge of 0, so that state is left out.", "At a charge of −1 the extra electrons spread widely from each of the search's usual starting structures that settled in PBEsol, whose conduction band lies too low. So four distorted starting structures were relaxed again at a k-point where that band lies 0.25 eV higher. The lowest structure that kept those electrons localised was relaxed in r²SCAN+rVV10 at the usual k-point, but gave no such state there. A DX centre isn't ruled out.", "These further numbers aren't settled. A state at a charge of 0 isn't counted, since some of the charge is in a band. If it is counted, then by HSE06's own states, at +1 and 0, (+1/0) lies 0.52 eV inside the conduction band. The energy of so spread an electron depends on the cell. At its one k-point, the perfect crystal's lowest empty level lies 0.70 eV above the conduction-band bottom, and the electron gains up to 0.10 eV by exchange with itself."], "on_the_method": {"known_error": "Twenty donors' levels were 0.13 eV from measured ones on average, but the eight deeper than 0.1 eV were 0.3 off and the worst 1.2."}}, "run_times": {"this_property": ["Our DFT code, r²SCAN single point, 2 runs (8 atoms): 8 s (45 k-points) and 16 s (180 k-points) on 4 vCPUs (AMD EPYC).", "Our DFT code, r²SCAN single point with band energies (8 atoms, 5×5×5 k-mesh, bands at 172 k-points): 20 s on 16 vCPUs (AMD EPYC).", "Our DFT code, r²SCAN single point with band energies, 2 runs (8 atoms, 5×5×5 k-mesh): 13 s (bands at 10 k-points) and 15 s (bands at 15 k-points) on 4 vCPUs (AMD EPYC).", "Our DFT code, HSE06 single point with band energies, 2 runs (8 atoms, 75 k-points): 96 s (bands at 5 k-points) and 2.2 min (bands at 3 k-points) on 16 vCPUs.", "Our DFT code, HSE06 single point (8 atoms, 75 k-points): 1.9 min on 16 vCPUs (Intel Xeon).", "Our DFT code, r²SCAN single point with band energies (8 atoms, 100 k-points, bands at 4 k-points): 23 s on 4 vCPUs (Intel Xeon 6975P-C).", "Our DFT code, r²SCAN DFPT permittivity and Born charges with their ground state (8 atoms, 45 k-points): 7.6 min on 4 vCPUs (AMD EPYC 9R45).", "Our DFT code, r²SCAN DFPT Γ-point phonons with their ground state (8 atoms, 45 k-points): 41 min on 4 vCPUs (Intel Xeon 6975P-C).", "pydefect, finite-size charge corrections, 12 runs: 2 to 3 s each on 4 vCPUs (AMD EPYC), summing to 31 s.", "Its runs, timed or not, include those on the perfect crystal, and the semilocal search for the defect's structures."]}}